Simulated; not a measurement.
{"film": "amorphous Ga–Zn oxide (Ga:Zn = 2:1)", "defect": "one added H", "series": "Added H atoms in amorphous Ga–Zn oxide (Ga:Zn = 2:1), from site to site", "method": "Plane-wave PAW DFT in our DFT code, at the one k-point (¼, ¼, ¼) and at the film's own fixed lattice. r²SCAN found the structures, with the middle of a smooth cutoff at 330 eV in the searches and then at 540 eV. HSE06, DD-PBE0 and HISS are single points at those structures, at 510 eV. DD-PBE0 has 1/ε∞ = 0.313 of exact exchange, by the film's calculated ε∞, and HISS is a double range-separated hybrid. An even number of electrons was relaxed without spin, and then tested for a lower magnetic state in r²SCAN, but in the hybrids only at saddles with a narrow gap. \"HSE06, relaxed\" is no single point, but has each structure converged again in HSE06. At each charge DFT relaxed starting structures about the site, and for a full shell that stayed there a learned potential proposed more. The lowest form at the site was taken, which needn't be the lowest in the cell. Where hops were searched, it then settled, step by step, into any lower minimum that it reaches with its electrons kept, either over less than 0.2 eV or, if that minimum is no hop away, by a way no higher than its lowest hop. Values are for the settled form unless they say otherwise. H was searched throughout one sphere, of radius 3.5 Å about an O, so its forms lie at different places. At +1 it's a hydroxyl. At −1 it was searched as H⁻ on metal, and separately as a hydroxyl beside two electrons that metals trap within 4.2 Å of the H, and a level takes the lower of those in each method unless it says otherwise. That second search mostly began by drawing two metals together as the O between them made way. It had no learned potential, hops or settling, so how fast its form arises is unknown, and charge 0 wasn't started from it. A formation energy has the Fermi level at the conduction edge, counts O from ½O₂ and H from ½H₂ at rest, and has Kumagai and Oba's correction for a charge's images. A level (q/q′) is the Fermi level at which those charges tie. Levels are counted from the same method's conduction edge in the perfect cell, with its atoms at rest, so a negative one is in the gap and a positive one in the band. That edge is at Γ, from a 2×2×2 mesh. Electrons that spread over more than a quarter of the atoms are the band's, and give no value. Atoms' shares and charges, lengths and harmonic wavenumbers are r²SCAN's. A free energy adds the ideal gas and three modes for each atom that comes or goes, and no other change in the film's vibrations or edges. To see whether the glass itself had relaxed, each full shell's form was undone, with any missing O put back in the best of up to 25 holes. A form one hop away wasn't, and may include such a gain. It's the end of one of the lowest few hops, and others may end lower. In, Ga and Zn count as bonded to O within 2.65, 2.35 and 2.5 Å, and to H within 2.45, 2.2 and 2.25. A bond to O is broken or made if it passes that by 0.15 Å on both sides. Coordinates are in Å from the O, the vacant site, the H or the middle of two H.", "film's_making": "The film is modelled by 8 cubic, periodic and stoichiometric cells of 168 atoms, with no surface and no hydrogen of their own. A learned potential cooled each from a melt, at 10 K/ps from 1,900 to 700 K, at no pressure. r²SCAN relaxed the cells to zero pressure, though a cube keeps a shear stress of about 1 GPa, and aged them: it put a vacancy (neutral, and +2) or a proton at each O, or a hydride beside each metal atom, relaxed, undid that and relaxed again, and kept any form that was over 0.04 eV lower with no O–O or metal–metal bond. A wider search can still find lower ones. A sputtered or ALD film isn't made so, and its structure may differ.", "known_errors": "At 34 sites r²SCAN's search was repeated with twice the effort and another seed. Of their 60 forms, 49 kept their energy within 0.05 eV. Seven came out lower, by up to 0.4 eV (about 30% of r²SCAN's gap), and four higher, by up to 0.75. Forms in five compositions were relaxed again in cells eight times as large, in r²SCAN at the lower cutoff and with no new search. Some bare vacancies then gave their electrons to the band, and fell by 0.4 to 1.5 eV (30% of r²SCAN's gap or more), so the small cell can hold forms that a film wouldn't. They were all three neutral ones whose filled level lay within 0.3 eV of the conduction edge, three of 13 from there to 0.7, and seven of nine at +1 within 0.6, but none of 13 deeper forms. With electrons kept at the defect, 39 levels moved by 0.05 eV (root mean square; 4% of that gap), and 81 formation energies by 0.06, but 20 others, in which more than five atoms move over 0.5 Å, by 0.18 (15%). At the same structures, 16 r²SCAN levels differed in VASP by 0.04 eV, and 40 formation energies by 0.07 (root mean squares; 3 and 5% of the gap). From each method's conduction edge, 29 levels lay on average 0.57 eV higher in r²SCAN than in the RPA with G₀W₀'s edge, and 0.40 higher in HSE06 (19 and 14% of G₀W₀'s gap). DD-PBE0's and HISS's differed from the RPA's by 2 and 5% of it (root mean squares), though their gaps are 17% wider. Those tests were made before the hydroxyl was searched at −1. With about twice the starts its energy stayed within 0.05 eV at 17 of 24 sites, fell at six, by up to 0.3 eV (about 25% of r²SCAN's gap), and rose at one, by 0.4. A site then also starts from the whole cell's other minima, which lowered about one in eight, by a median of 0.3 eV and up to 1.2. Others may be missed by as much. In cells eight times as large, 20 forms with two electrons trapped beside one H were relaxed again too. Five of the nine whose filled level lay over r²SCAN's conduction edge or within 0.3 eV of it gave them to the band, but none of 11 deeper ones. With their electrons kept, their levels moved by 0.05 eV (root mean square; 3% of r²SCAN's gap). With the hydroxyl, 13 r²SCAN levels differed in VASP by 0.02 eV (2% of the gap), and 11 lay on average 0.57 eV over the RPA's, HSE06's 0.36 over, DD-PBE0's 0.04 under and HISS's 0.06 over (19, 12, 1 and 2% of G₀W₀'s gap). The correction for images puts its whole charge at the H, which by a model of two point charges lowers its level by about 0.02 eV.", "lab_check": "We found no measured thermodynamic level or formation energy of this defect in an amorphous film, so those and their trends with composition are unchecked. r²SCAN and HSE06 make H a shallow donor in crystalline ZnO, In₂O₃ and β-Ga₂O₃, as H or muonium is observed to be, while DD-PBE0 and HISS put its (+1/−1) level 0.3 eV under β-Ga₂O₃'s conduction edge. In dense amorphous InGaZnO₄ each method makes the lowest H⁺ stabler than the lowest H⁻ up to the conduction edge, in all eight cells, and in HSE06 no neutral atom was stable at any of 58 sites, as measured carriers and muons imply. A hydroxyl beside two trapped electrons, which was searched after that check, is stabler than the cell's lowest H⁺ at the edge in one of them in DD-PBE0 and HISS, and in none in r²SCAN or HSE06. With no bar set, H⁻'s filled level there (at the 50 or so sites where it stood out from the valence band) was on average 27% shallower in HSE06 than a measured state that grows with H but may be OH's, and 3 to 6% deeper in HISS and DD-PBE0. Five of hydrogen's harmonic wavenumbers in crystalline ZnO and In₂O₃ were 5.3% from measured ones in r²SCAN (root mean square, with the stretches' anharmonicity taken out), which just misses our bar of 5%. HSE06's gap of amorphous InGaZnO₄ is 21% under measured ones, and DD-PBE0's and HISS's are 8 to 9% over.", "cell": {"atoms": "Ga48 Zn24 O96", "side_Å": 12.84, "film's_density_g/cm³": 5.08}, "site": "cell 6, site 112, an O that was chosen at random, apart from its cell's others", "cell's_gap_eV": {"r²SCAN": 2.04, "HSE06": 3.28, "DD-PBE0": 4.63, "HISS": 4.24, "HSE06, relaxed": 3.31}, "calculated_static_permittivity_in_the_correction": 10.4, "charges": [{"charge": "+1", "starting_structures": "60, of which 13 went to another place or bonding", "hydrogen_is": "a hydroxyl", "hydrogen": [{"nearest_O_Å": 0.974, "next_O_Å": 1.95, "between_those_O_Å": 2.83, "nearest_O's_metals": "Zn at 1.91 Å (4 O), Ga at 2.03 Å (5 O)", "Bader_charge_e": 0.61}], "from_the_chosen_site_Å": 4.61, "film's_change": {"furthest_move": "O by 1.17 Å", "move_over_0.5_Å": "2 O, 1 Zn and 2 Ga", "bonds_broken": "3 Ga–O and 2 Zn–O", "bonds_made": "2 Ga–O and 1 Zn–O"}, "atoms_within_3.5_Å_xyz": "H 0.00 0.00 0.00; O 0.96 -0.17 -0.04; O -1.81 -0.68 0.19; O 0.21 2.28 -0.48; Zn 1.37 -1.92 0.63; Zn -1.22 -1.95 -1.08; Ga 2.01 1.55 -0.27; Zn -1.80 -0.19 2.03; O -0.77 1.51 2.49; Ga -0.60 2.76 1.12; O -1.38 -0.76 -2.63; O 0.18 -3.17 -0.46; Zn 0.36 -0.56 -3.34; Ga -0.32 2.65 -2.23; O 3.42 0.33 -0.57", "H's_wavenumbers_cm⁻¹": [3558, 1042, 757], "formation_energy_eV": {"r²SCAN": -0.23, "HSE06": 0.01, "DD-PBE0": 0.56, "HISS": 0.38, "HSE06, relaxed": 0.03}, "of_which_the_images'_correction_in_r²SCAN_eV": 0.13, "to_add_for_a_free_energy_eV": {"for its H, against 0.05 bar of H₂": {"100 °C": 0.45}}}, {"charge": "0", "searched_without": "any start from the hydroxyl beside trapped electrons, which with one electron may be a form too, and the lowest", "starting_structures": "2, of which 1 trapped their charge elsewhere in the film and 1 gave electrons to the conduction band", "no_form": "r²SCAN found none here, and the hybrids weren't tried."}, {"charge": "−1", "searched_as": "H⁻ on metal", "starting_structures": "45, of which 12 went to another place or bonding and 5 gave electrons to the conduction band", "hydrogen_is": "H on metal", "hydrogen": [{"nearest_O_Å": 2.518, "its_metals": "Ga at 1.63 Å (3 O), Zn at 1.76 Å (4 O)", "Bader_charge_e": -0.47}], "from_the_chosen_site_Å": 2.76, "film's_change": {"furthest_move": "O by 2.14 Å", "move_over_0.5_Å": "3 O, 2 Ga and 1 Zn", "bonds_broken": "3 Ga–O and 2 Zn–O", "bonds_made": "3 Ga–O and 2 Zn–O"}, "atoms_within_3.5_Å_xyz": "H 0.00 0.00 0.00; Ga 0.79 1.24 0.71; Zn -0.32 -1.26 -1.19; O -0.43 -2.43 0.49; O 0.44 2.61 -0.46; O -0.05 1.29 2.37; O -0.43 0.09 -2.72; O 2.57 0.83 0.82; Ga 0.29 1.89 -2.28; Ga 0.82 -2.31 1.89; O 1.95 0.93 -2.36; Ga -1.91 1.16 2.32; O -0.46 -1.55 2.90; O -2.72 -0.45 1.87; O 1.15 -2.21 -2.24; Ga -1.90 -2.12 1.78; O -2.58 2.00 0.76; Zn 3.18 0.40 -1.01; Zn -3.40 0.12 0.22", "H's_wavenumbers_cm⁻¹": [1798, 755, 581], "formation_energy_eV": {"r²SCAN": 0.74, "HSE06": 0.59, "DD-PBE0": 0.07, "HISS": 0.32, "HSE06, relaxed": 0.58}, "of_which_the_images'_correction_in_r²SCAN_eV": 0.1}, {"charge": "−1", "searched_as": "a hydroxyl beside two trapped electrons", "starting_structures": "85, of which 8 gave electrons to the conduction band, 26 went to another place or bonding and 2 trapped their charge elsewhere in the film", "hydrogen_is": "a hydroxyl", "hydrogen": [{"nearest_O_Å": 0.992, "next_O_Å": 1.64, "between_those_O_Å": 2.63, "nearest_O's_metals": "Ga at 1.92 Å (4 O), Zn at 2.04 Å (4 O), Zn at 2.43 Å (5 O)", "Bader_charge_e": 0.61}], "trapped_electrons": {"of_the_highest_filled_level": "Ga with 3 O has 17% (and gains 0.74 e), Zn with 3 O has 9% (and gains 0.33 e), Zn with 4 O has 9% (and gains 0.22 e)", "closest_of_those_metals": "Zn–Zn at 2.51 Å, against 3.07 in the perfect film"}, "from_the_chosen_site_Å": 1.91, "film's_change": {"furthest_move": "O by 2.22 Å", "move_over_0.5_Å": "2 O, 2 Ga and 1 Zn", "bonds_broken": "4 Ga–O and 2 Zn–O", "bonds_made": "2 Ga–O and 2 Zn–O"}, "atoms_within_3.5_Å_xyz": "H 0.00 0.00 0.00; O 0.15 0.98 0.10; O -0.05 -1.64 0.04; Zn 0.57 1.29 -1.87; Ga -0.31 1.33 1.93; Ga 0.96 -1.54 1.70; Ga -1.91 -1.96 0.07; Ga 0.53 -2.09 -1.78; O 2.44 -0.65 1.26; O -0.02 -0.34 2.82; O 0.46 -0.48 -2.79; Zn 2.43 1.25 0.89; O -2.38 -0.94 -1.56; O -2.60 -1.14 1.49; O 1.25 2.22 2.23; O -1.25 1.88 -2.64; O -2.03 1.61 2.32", "H's_wavenumbers_cm⁻¹": [3154, 1285, 858], "trapped_electrons'_Kohn–Sham_level_eV": {"r²SCAN": -1.2, "HSE06": -2.02, "DD-PBE0": -3.21, "HISS": -2.67, "HSE06, relaxed": -1.99}, "formation_energy_eV": {"r²SCAN": 0.92, "HSE06": 0.74, "DD-PBE0": 0.28, "HISS": 0.65, "HSE06, relaxed": 0.72}, "of_which_the_images'_correction_in_r²SCAN_eV": 0.07, "to_add_for_a_free_energy_eV": {"for its H, against 0.05 bar of H₂": {"100 °C": 0.45}}, "relaxed_at_+1,_in_r²SCAN_at_the_lower_cutoff": {"over_the_form_given_at_+1_eV": 0.76, "film's_furthest_atom_from_its_first_place_Å": 1.82}}], "level_(+1/−1)_from_the_conduction_edge_eV": {"r²SCAN": 0.49, "HSE06": 0.29, "DD-PBE0": -0.25, "HISS": -0.03, "HSE06, relaxed": 0.27}, "that_level_with_each_form_at_−1_eV": {"searched as H⁻ on metal": {"r²SCAN": 0.49, "HSE06": 0.29, "DD-PBE0": -0.25, "HISS": -0.03, "HSE06, relaxed": 0.27}, "searched as a hydroxyl beside two trapped electrons": {"r²SCAN": 0.57, "HSE06": 0.37, "DD-PBE0": -0.14, "HISS": 0.14, "HSE06, relaxed": 0.35}}, "stable_charge_at_the_conduction_edge,_before_any_hop": {"r²SCAN": "+1", "HSE06": "+1", "DD-PBE0": "−1", "HISS": "−1", "HSE06, relaxed": "+1"}, "those_methods_agree_on_it": false, "notes": ["At charge +1, it settled outside the places or the bonding that were searched, and the values are for where it went.", "At charge +1, the film doesn't go back once the defect is undone, but in r²SCAN stays 0.54 eV over where it began.", "In the first form at −1, the film doesn't go back once the defect is undone, but in r²SCAN stays 0.54 eV over where it began.", "In the second form at −1, the film doesn't go back once the defect is undone, but in r²SCAN stays 0.54 eV over where it began."], "note_on_the_runs": "A run of rough relaxations has up to four, with the time of all and the steps of the longest.", "run_times": ["rough r²SCAN relaxations of a search, in our DFT code, 59 runs (168 to 169 atoms): 70 to 2,389 s each on 4 vCPUs (AMD EPYC, Intel Xeon).", "relaxations with a learned potential, and not DFT, 2 runs (169 atoms): 6 to 7 s each on one shared H100.", "r²SCAN relaxation and single point, in our DFT code, 7 runs (168 to 169 atoms): 165 to 442 s each on 8 vCPUs (AMD EPYC, Intel Xeon).", "single points in HSE06, DD-PBE0, HISS, with the search for lower states, in our DFT code, 4 runs (168 to 169 atoms): 38 to 63 s each on one H100.", "HSE06 relaxation and single point, in our DFT code, 4 runs (168 to 169 atoms): 22 to 26 s each on one H100.", "r²SCAN force constants by finite differences, in our DFT code, 3 runs (169 atoms): 234 to 1,002 s each on 8 vCPUs (Intel Xeon).", "the molecule H₂ in each method, in our DFT code (2 atoms): 56 s on one H200.", "single points in r²SCAN, HSE06, DD-PBE0, HISS, with the search for lower states, in our DFT code (168 atoms): 120 s on one H100.", "single points in HSE06, with the search for lower states, in our DFT code (168 atoms): 36 s on one H100."]}